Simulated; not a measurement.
{"formula": "ZrOS", "space_group": "P2_13", "property": "relaxed structure and formation energy", "method": {"name": "r²SCAN", "program": "dft", "known_error": "On oxides and halides in our tests, it missed measured formation enthalpies by 0.07 eV per atom and volumes by 1% on average. Its competing phases and elements may have used one too. Put on one zero, their energies agreed within 0.13 meV per atom in nine of ten, but about one magnetic run in fifty ended in another state."}, "notes": ["The hull is built from a list of measured and predicted phases of these elements, in the same method. Most of those were relaxed by a learned potential and then loosely by DFT, which in a few left the potential's cell as it was.", "In our tests the cohesive energies of 22 transition metals missed by 0.4 eV per atom on average, and a compound carries its elements' errors in proportion.", "The formation energy is relative to ω-Zr (lower in r²SCAN than its usual form), O₂ molecules and orthorhombic S₈.", "The gap in r²SCAN is typically 20 to 30% too narrow, by our tests."], "structure": {"cell": {"a": 5.723}, "sites": [["Zr", "4a", 0.3213, 0.3213, 0.3213], ["O", "4a", 0.905, 0.905, 0.905], ["S", "4a", 0.5821, 0.5821, 0.5821]], "relaxed_in": "r²SCAN", "before_relaxation": {"source": "a measured one from the Crystallography Open Database", "space_group": "P2_13", "cell": {"a": 5.696}, "sites": [["Zr", "4a", 0.307, 0.307, 0.307], ["O", "4a", 0.928, 0.928, 0.928], ["S", "4a", 0.572, 0.572, 0.572]]}}, "values": {"formation_energy_eV_per_atom": -2.798, "energy_above_hull_meV_per_atom": 0, "cohesive_energy_eV_per_atom": 6.63, "band_gap_eV": 2.85, "gap_is_direct": false, "least_direct_gap_eV": 3.5, "density_g_per_cm3": 4.94, "volume_Å3_per_atom": 15.62, "magnetic_order": "none", "dimensions_of_bonding": 3, "is_polar": false, "nearest_neighbours_Å": {"Zr–O": 2.09, "Zr–S": 2.59}, "neighbours": {"Zr": "3 O at 2.09 Å and 4 S (1 at 2.59 and 3 at 2.74 Å)", "O": "3 Zr at 2.09 Å", "S": "4 Zr (1 at 2.59 and 3 at 2.74 Å)"}, "shortest_distances_of_other_pairs_Å": {"Zr–Zr": 3.61}, "lowest_mixture_of_other_formulas": [{"formula": "ZrO2", "space_group": "P2_1/c", "share_of_atoms": 0.5, "formation_energy_eV_per_atom": -3.742, "structure_is_from": "the Materials Project"}, {"formula": "ZrS2", "space_group": "P-3m1", "share_of_atoms": 0.5, "formation_energy_eV_per_atom": -1.793, "structure_is_from": "the Materials Project"}], "energy_above_that_mixture_meV_per_atom": -30}, "measured": ["Measured at an unlisted temperature: a = 5.696 Å (Wyckoff, Crystal Structures, volume 1, 1963; COD 9009070). The relaxed volume is 1.4% larger. In the measured cell, the relaxed fractional coordinates put every atom within 0.23 Å of its measured place.", "Measured: density 4.87 g/cm³ (cubic).", "Measured: volume 15.40 Å³/atom (diffraction)."], "notes_on_the_results": {"notes": ["DFT reaches this structure both by itself and after a learned potential has taken the relaxation's first steps. No distortion of lower symmetry was looked for, except any that an order of spins or orbitals brings, so the crystal may be unstable against one.", "Through its 3 O and 4 S, Zr shares edges with 6 Zr, and corners with 6 Zr.", "An estimate puts this formula's other structure higher. It rests on a stored DFT result in the DFT code's r²SCAN+rVV10, shifted by a fit to the scale of the DFT code's r²SCAN. Only the shift depends on a structure that a learned potential relaxed. The nearest is in space group P4/nmm, and is estimated to lie about 25 meV per atom higher.", "The relaxed crystal is itself among the listed phases, one from the Materials Project, and the Materials Project or the COD lists a sample in its space group.", "No moments survive from a start with parallel spins.", "The band gap is indirect, from Γ to a point near k = (0.4, 0.4, 0.4). The least direct gap lies at a point near k = (0.13, 0.01, 0). Here k is in the reciprocal axes of the conventional cell."]}, "run_times": {"relaxation_and_ground_state": ["r²SCAN single point, 3 runs (12 atoms): from 8 s (54 k-points, spin-polarised) to 8 s (250 k-points) on 4 vCPUs (AMD EPYC), summing to 24 s.", "r²SCAN relaxation, 2 runs (12 atoms): 7 s (54 k-points, 4 steps) and 7 s (32 k-points, 5 steps) on 4 vCPUs (AMD EPYC).", "r²SCAN single point with band energies, 4 runs (12 atoms, 54 k-points): from 6 s (bands at 10 k-points) to 10 s (bands at 32 k-points) on 4 vCPUs (AMD EPYC), summing to 30 s.", "Together these used 4.5 vCPU-minutes."]}}